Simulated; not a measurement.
{"formula": "Ta3Ni5Sb5", "space_group": "C2", "property": "effective masses", "method": {"name": "r²SCAN without spin–orbit coupling or phonons, as the bare bands' conductivity masses, averaged over each edge's carriers at 300 K", "program": "The DFT code and BoltzTraP2 26.3.1", "known_error": "We have no test on the edges of a gap that may lie between d levels, whose masses depend strongly on the functional."}, "notes": ["A carrier's mass is the harmonic mean over directions.", "The distance to the next band is the least at one k-point, among the states within 0.1 eV of the edge.", "Coordinates of k are in the reciprocal axes of the conventional cell."], "caution": "The crystal's structure or ground state is in some doubt; see the notes after the results.", "structure": {"cell": {"a": 13.029, "b": 5.945, "c": 9.246, "beta": 134.89}, "sites": [["Ta", "2a", 0, 0, 0], ["Ta", "4c", 0.1973, 0.993, 0.7983], ["Ni", "2b", 0, 0.2108, 0.5], ["Ni", "4c", 0.1092, 0.7587, 0.9156], ["Ni", "4c", 0.1968, 0.243, 0.2796], ["Sb", "2a", 0, 0.5012, 0], ["Sb", "4c", 0.1145, 0.9893, 0.407], ["Sb", "4c", 0.1781, 0.4927, 0.7752]], "relaxed_in": "r²SCAN", "starting_structure": "a calculated one from the Open Quantum Materials Database"}, "values": {"electron_mass_mₑ": 0.8, "electron_masses_by_direction_mₑ": {"at 14° from c": 0.49, "along b": 0.68, "at 14° from the normal to the bc plane": 4.0}, "electron_density_of_states_mass_mₑ": 1.8, "effective_density_of_conduction_states_at_300_K_per_cm3": 6e+19, "conduction_bottom_at": "near k = (0.5, 0, −0.6)", "distance_to_the_next_conduction_band_eV": 0.09, "hole_mass_mₑ": 1.2, "hole_masses_by_direction_mₑ": {"along b": 0.72, "at 18° from c": 1.2, "at 18° from the normal to the bc plane": 4.9}, "hole_density_of_states_mass_mₑ": 2.2, "effective_density_of_valence_states_at_300_K_per_cm3": 8.4e+19, "valence_top_at": "zone-boundary point k = (0.5, 0.5, 0)", "distance_to_the_next_valence_band_eV": 0.19}, "ground_state": {"method": "r²SCAN", "program": "dft", "energy_above_hull_meV_per_atom": 0, "magnetic_order": "none"}, "notes_on_the_results": {"notes": ["The remaining notes are on the crystal's structure and ground state.", "Without spin–orbit coupling, a narrow gap in r²SCAN of a compound of Sb, Te, Hg or Tl can be too wide as well as too narrow."]}, "run_times": {"this_property": ["r²SCAN single point with band energies, 5 runs (13 atoms, 96 k-points): from 23 s (bands at 72 k-points) to 67 s (bands at 266 k-points) on 16 vCPUs, summing to 3.4 min.", "r²SCAN single point with band energies (13 atoms, 96 k-points, bands at 1 k-point): 38 s on 4 vCPUs (Intel Xeon).", "BoltzTraP2, band interpolation and Boltzmann transport (13 atoms, 6 bands, 581 irreducible k-points): 8 s on 4 vCPUs (AMD EPYC).", "Together these used 57 vCPU-minutes."]}}